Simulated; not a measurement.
{"formula": "EuBrCl", "space_group": "Pnma", "property": "Mössbauer parameters", "of": {"nucleus": "151Eu"}, "method": {"name": "r²SCAN+rVV10", "program": "dft", "known_error": "In our tests its isomer shifts missed 26 measured ones by 1.3 mm/s on average, of a range of 14."}, "notes": ["The parameters are for atoms at rest. Velocities are for the γ ray of 21.54 keV. The coupling is eQVzz, for the ground level's tabulated quadrupole moment Q of +903 mb (Stone, IAEA, INDC(NDS)-0833, 2021).", "The isomer shift is against EuF₃, from the density at the nucleus by a straight line that is fitted to the measured shifts of 26 sites. It spreads the shifts of Eu(II) about half as widely again as they are measured. For Eu(III) it has held only in oxides and a fluoride. Beside Cl and Br, r²SCAN left that ion partly divalent, and its shift 4 mm/s too low. We haven't compared this nucleus's calculated couplings with measured ones.", "Spin–orbit coupling is left out, which can move the gradients at and beside Eu. In our tests it moved some heavy elements' by next to nothing, and Bi's in Bi₂Se₃ by over half.", "The gradients are those of the magnetic state, whose order, uneven filling of the orbitals or slight distortion can give a site a gradient or an asymmetry that the structure's symmetry forbids.", "Where the asymmetry is near 1, the signs and Vzz's axis say little.", "The line was fitted to shifts from −13.6 to +0.8 mm/s, so one outside that range may be further off.", "The remaining notes are on the crystal's structure and ground state.", "r²SCAN can make the volume of a compound of divalent Eu 5% too small.", "r²SCAN puts europium's filled 4f states too high, so the real gap may be much wider than r²SCAN's.", "r²SCAN+rVV10 can choose the wrong magnetic order, or give one to a crystal that really has none."], "values": {"sites": {"Eu": {"isomer_shift_mm_per_s": -14.5, "quadrupole_coupling_mm_per_s": -7.02, "Vzz_1e21_V_per_m2": -5.58, "asymmetry": 0.85, "Vzz_axis": "at 51° to its shortest bond (to Cl)"}}}, "structure": {"cell": {"a": 7.756, "b": 4.491, "c": 9.027}, "sites": [["Eu", "4c", 0.2328, 0.25, 0.126], ["Br", "4c", 0.4723, 0.25, 0.8319], ["Cl", "4c", 0.356, 0.25, 0.4338]], "relaxed_in": "r²SCAN+rVV10", "starting_structure": "a calculated one from the Materials Project"}, "ground_state": {"method": "r²SCAN+rVV10", "program": "dft", "energy_above_hull_meV_per_atom": 0, "magnetic_order": "ferromagnetic"}, "notes_on_the_results": {"notes": ["No hyperfine field is given, since in our tests at Eu and Gd its contact part was 3 to 8 times the whole measured field."]}, "run_times": {"this_property": ["r²SCAN+rVV10 single point with electric field gradients (12 atoms, 160 k-points, spin-polarised): 39 s on 16 vCPUs (Intel Xeon)."]}}